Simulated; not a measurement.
{"formula": "BiZrO4", "space_group": "P-1", "property": "spin–orbit splittings at the band edges", "method": {"name": "r²SCAN with spin–orbit coupling", "program": "dft", "known_error": "In our tests on 11 semiconductors with no atom heavier than tellurium, r²SCAN's split-off energies were typically 5% under the measured ones (in Carrier and Wei, arXiv:cond-mat/0403409), while its gaps are usually too narrow, and its spin splittings have had only one test against measurement (Sakano et al., arXiv:1205.3005)."}, "notes": ["The bands, and so the gap, were made self-consistent with spin–orbit coupling, with no atom moved.", "The crystal has an inversion, which with time reversal keeps every level twofold, so no band's spins are split.", "Coordinates of k are in the reciprocal axes of the conventional cell.", "The remaining notes are on the crystal's structure and ground state.", "The gap in r²SCAN is typically 20 to 30% too narrow, by our tests."], "caution": "The crystal's structure or ground state is in some doubt; see the notes after the results.", "values": {"r²SCAN_gap_without_the_coupling_eV": 1.47, "r²SCAN_gap_with_the_coupling_eV": 1.47, "valence_top_at": "zone-boundary point k = (0, 0.5, 0)", "conduction_bottom_at": "zone-boundary point k = (0, 0.5, 0)", "valence_spin_splitting_meV": 0, "valence_spin_splitting_coefficient_α_eV_Å": 0, "conduction_spin_splitting_meV": 0, "conduction_spin_splitting_coefficient_α_eV_Å": 0}, "structure": {"cell": {"a": 5.372, "b": 7.734, "c": 7.728, "alpha": 95.27, "beta": 88.66, "gamma": 94.99}, "sites": [["Bi", "2i", 0.2242, 0.3334, 0.1807], ["Bi", "2i", 0.2492, 0.8669, 0.1423], ["Zr", "2i", 0.2647, 0.3551, 0.6748], ["Zr", "2i", 0.3023, 0.8412, 0.6083], ["O", "2i", -0.0032, 0.0981, 0.2158], ["O", "2i", 0.0595, 0.7931, 0.4032], ["O", "2i", 0.1145, 0.3084, 0.9236], ["O", "2i", 0.1038, 0.5868, 0.6895], ["O", "2i", 0.4447, 0.1005, 0.6409], ["O", "2i", 0.4191, 0.3391, 0.426], ["O", "2i", 0.4048, 0.5802, 0.1799], ["O", "2i", 0.4972, 0.8377, 0.8648]], "relaxed_in": "r²SCAN", "starting_structure": "a calculated one from the Materials Project"}, "ground_state": {"method": "r²SCAN", "program": "dft", "energy_above_hull_meV_per_atom": 44, "magnetic_order": "none"}, "notes_on_the_results": {"notes": ["Without the coupling, neither edge is a threefold level that lies clear of the other bands, so no split-off energy is given.", "The remaining notes are on the crystal's structure and ground state.", "The crystal's relaxation moved far from the starting structure.", "Learned potentials relaxed some other structures of this formula and put them higher, and DFT didn't calculate them, so one may still be lower."]}, "run_times": {"this_property": ["r²SCAN+SOC single point with band energies (24 atoms, 36 k-points, with a search for the band edges over many further k-points): 26 s on 16 vCPUs (AMD EPYC)."]}}